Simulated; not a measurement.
{"kind": "a ferroelectric domain wall's energy and its barrier to moving", "material": "ZrO₂", "phase": "the polar orthorhombic phase (Pca2₁), with its long axis a, its polar and spacer layers of oxygen stacked along b, and its polar axis c. Its non-polar parent is taken as the cubic fluorite", "condition": "on its own relaxed lattice", "wall": "180° wall on (100), with the tetragonal pattern kept and the polar layers in register", "domains": "B is A under the operation (−a,b,−c) about a cation's site of the cubic fluorite. The tetragonal pattern is the oxygen columns' alternating shift along a.", "route": "As the wall moves, the threefold oxygens pass through the cations' plane, into the next tetrahedron along c.", "method": "Plane-wave PAW DFT at 0 K, with no applied field and no zero-point energy, in our DFT code, whose builds are named with the runs below. The main method is r²SCAN+rVV10, on whose forces the structures were relaxed. The periodic cell has 120 sites and two walls, and is 53 Å long. Its first two vectors are the single domain's, and its third was free. The two domains were joined at a plane and relaxed, from 1 start. The learned potential PET-MAD then relaxed 15 shaken or shifted copies of one wall, and found no other low form that passed our tests. The step is a climbing elastic band of 11 images, on which one wall moves by 2.64 Å to its next like place, everywhere at once. PET-MAD relaxed 2 starting paths, and DFT 2 of them, with steps that the potential proposed. For those starts and steps, a rough term for long-range electric fields was added to the potential. All that was done again in r²SCAN and PBEsol, each from its own relaxed crystal. The values in LDA and HSE06 are single points on the main method's structures, stretched to each one's own lattice, which tend to agree better than separate relaxations would. Our DFT code's energies are on a 4×4×1 k-mesh through Γ, where the relaxations had it shifted, at a cutoff of 540 eV (510 in HSE06). Its search for lower electronic states was on for each of those points, which were closed shells, without spin. A real wall moves far more easily, by small nuclei and with the help of heat.", "numerical_checks": "In a few early wurtzites and PbTiO₃, VASP's wall energies and barriers on the same structures lay within 3% of these. In 19 walls a search three times as wide changed no energy by over 0.1%, and lowered no barrier by over 3.4 mJ/m² (7%). In short cells of 17 wurtzites and PbTiO₃ the RPA's wall energies lay 3 to 14% over r²SCAN's, and its barriers within 9%. In AgI, CuI and CuBr its energies were 25 to 290% higher, and its barriers up to 41%. In nine fluorites its energies lay within 3%, but for the Pbca wall's, which were about 10 mJ/m² (35 to 71%) lower, and its barriers were up to 54% higher. In longer cells GaN's values moved by under 1%, and the energy and barrier of PbTiO₃'s 90° wall by 1.5 and 11%.", "series": ["Domain walls in ZrO₂, on its own relaxed lattice, changing the wall", "The 180° wall on (100), with the tetragonal pattern kept and the polar layers in register, moving so that the threefold oxygens pass through the cations' plane, into the next tetrahedron along c, in crystals of the fluorite family on their own lattices, changing the crystal"], "lab_check": "No measured wall energy, barrier or binding energy was found for HfO₂ or ZrO₂, so these values are unchecked. Of the first twelve 180° walls calculated in Hf₀.₅Zr₀.₅O₂, the main method's lowest is the one that is locally Pbca, which is the one that has been imaged (PMC8814215). That is a weak test, since earlier calculations agree. A preprint's line scans find more La at two of HfO₂'s walls than in the domains (arXiv:2603.15041), and our mark, set beforehand, was that La paired with a vacancy binds by over 0.05 eV at more than half of the walls. It does so at four of the six that were calculated, one of them by only 0.07 eV, and the other two give no binding, since the vacancy hops. That too is weak, as it tests only a sign, and our rule for telling a hop was settled after those runs.", "doubts": ["Some of these results are doubtful; see the notes after them."], "wall_energy_mJ_per_m2": {"r²SCAN+rVV10": 214.7, "r²SCAN": 189.7, "PBEsol": 188.4, "LDA": 209.3, "HSE06": 167.4}, "barrier_to_one_step_mJ_per_m2": {"r²SCAN+rVV10": 845.0, "r²SCAN": 849.3, "PBEsol": 802.1, "LDA": 803.4, "HSE06": 859.5}, "agreement": "The methods agree on the sign of the wall's energy, and span 22% of the largest value. The methods agree on the sign of the barrier, and span 7% of the largest value.", "frame": "The wall lies in the xy plane, with the domain A above it and B below, and a step moves it upwards, so that B grows. From the non-polar parent, A's cations are shifted against its anions towards +x, and B's towards −x, and at a 90° wall both towards +z as well. A row is a line of atoms along x.", "in_r²SCAN+rVV10": {"single_domain": {"lattice_Å": {"a": 5.271, "b": 5.06, "c": 5.083}, "change_of_polarisation_as_the_wall_passes_by_Berry_phases_µC_per_cm2": 132.8}, "expansion_across_the_wall_pm": 2, "offset_of_A's_cation_lattice_from_B's_along_x_and_y_pm": [34, 30], "rows_across_the_wall": {"columns": "element, height above the wall (Å), shift along x (Å) from the middle of its four cations in the cubic parent", "rows": ["O -8.2 0.563", "O -8.2 0.008", "O -5.5 0.555", "O -5.5 0.010", "O -2.9 0.533", "O -2.9 0.010", "O -0.3 0.440", "O -0.3 0.010", "O 2.4 0.000", "O 2.4 0.000", "O 5.0 -0.440", "O 5.0 -0.010", "O 7.7 -0.533", "O 7.7 -0.011"]}, "bonds_and_charges": {"about": "An ion's neighbours are the counter-ions within 1.27 times the mean of its three shortest bonds.", "in_a_domain": {"Zr": {"ions_by_number_of_neighbours": {"7": 4}, "shortest_mean_longest_bond_Å": [2.036, 2.16, 2.253], "least_and_most_Bader_charge": [2.69, 2.69]}, "O": {"least_and_most_Bader_charge": [-1.35, -1.34]}}, "within_2.9_Å_of_the_wall": {"O": {"least_and_most_Bader_charge": [-1.36, -1.33]}, "Zr": {"ions_by_number_of_neighbours": {"7": 4}, "shortest_mean_longest_bond_Å": [2.034, 2.16, 2.312], "least_and_most_Bader_charge": [2.69, 2.69]}}, "the_same_at_the_top_of_the_step": {"O": {"least_and_most_Bader_charge": [-1.37, -1.32]}, "Zr": {"ions_by_number_of_neighbours": {"7": 4}, "shortest_mean_longest_bond_Å": [1.966, 2.161, 2.369], "least_and_most_Bader_charge": [2.67, 2.69]}}}, "step": {"wall's_area_in_the_cell_Å2": 25.7, "images'_energies_meV": [0, 21, 103, 100, 322, 1002, 1356, 1200, 971, 449, 116, 22, 0], "share_of_the_step's_dipole_by_formal_charges": [0.0, -0.04, -0.29, -0.65, -0.52, -0.5, -0.37, -0.33, -0.27, 0.15, 0.62, 0.96, 1.0], "furthest_move": "O, by 2.50 Å"}}, "in_r²SCAN": {"lattice_Å": {"a": 5.286, "b": 5.072, "c": 5.097}, "change_of_polarisation_as_the_wall_passes_by_Berry_phases_µC_per_cm2": 135.9}, "in_PBEsol": {"lattice_Å": {"a": 5.256, "b": 5.05, "c": 5.07}, "change_of_polarisation_as_the_wall_passes_by_Berry_phases_µC_per_cm2": 132.6}, "band_edges": {"about": "On the k-mesh, with the potentials lined up in the middles of the domains.", "r²SCAN+rVV10": {"gap_of_a_single_domain_eV": 4.397, "gap_of_the_cell_with_walls_eV": 4.333, "shifts_of_its_valence_and_conduction_edges_eV": [0.02, -0.05]}, "HSE06": {"gap_of_a_single_domain_eV": 5.522, "gap_of_the_cell_with_walls_eV": 5.478, "shifts_of_its_valence_and_conduction_edges_eV": [0.02, -0.03]}}, "structure_in_r²SCAN+rVV10": {"about": "The atoms within 5.5 Å of the plane where the domains were joined, in Å.", "cell": [[5.083, 0.0, 0.0], [0.0, 5.06, 0.0], [0.0, 0.0, 52.753]], "atoms": ["Zr -0.172 -0.238 -5.434", "Zr 2.364 2.463 -5.119", "O 1.103 3.826 -4.069", "O 3.647 3.820 -3.833", "O -0.907 1.445 -4.555", "O 1.619 1.444 -3.380", "Zr -0.173 2.447 -2.790", "Zr 2.357 -0.224 -2.481", "O 1.104 3.479 -1.443", "O 3.653 3.456 -1.178", "O -0.970 0.802 -1.884", "O 1.503 0.858 -0.802", "Zr -0.149 -0.246 -0.147", "Zr 2.356 2.454 0.153", "O 1.262 3.905 1.185", "O 3.819 3.684 1.453", "O 1.314 1.429 1.802", "O 3.766 1.099 0.836", "Zr 0.147 2.774 2.786", "Zr 2.724 0.075 2.485", "O 1.427 4.133 3.816", "O 3.977 4.110 4.081", "O 0.967 1.726 4.523", "O 3.578 1.671 3.440", "Zr 0.171 0.081 5.428", "Zr 2.724 2.753 5.120"]}, "notes_on_the_results": {"doubts": ["Only the band's two ends follow the named route, as on the way its dipole runs back by up to 75% of the step's in at least one functional. So the barrier is that of carrying a row of oxygens by 2.5 Å, and isn't what limits the wall, which steps far more easily by its other route."]}, "run_times": ["r²SCAN+rVV10 relaxation of the unit cell in our DFT code, with starts or steps proposed by the learned potential PET-MAD, and its Berry phases (12 atoms): 42 s on 8 vCPUs (AMD EPYC).", "r²SCAN+rVV10 relaxations and elastic bands of a clean wall in our DFT code, with starts or steps proposed by the learned potential PET-MAD and a rough term for long-range fields (120 atoms): 5,182 s on 16 vCPUs (AMD EPYC).", "r²SCAN+rVV10 single points in our DFT code, with a search for lower electronic states (120 atoms): 881 s on 16 vCPUs (Intel Xeon).", "LDA relaxation of the unit cell in our DFT code, with starts or steps proposed by the learned potential PET-MAD, and its Berry phases (12 atoms): 42 s on 8 vCPUs (AMD EPYC).", "LDA single points in our DFT code, with a search for lower electronic states (120 atoms): 412 s on 16 vCPUs (Intel Xeon).", "HSE06 relaxation of the unit cell in our DFT code, with starts or steps proposed by the learned potential PET-MAD (12 atoms): 51 s on 8 vCPUs (AMD EPYC).", "HSE06 single points in our DFT code, with a search for lower electronic states (120 atoms): 86 s on one H100.", "r²SCAN relaxation of the unit cell in our DFT code, with starts or steps proposed by the learned potential PET-MAD, and its Berry phases (12 atoms): 49 s on 8 vCPUs (AMD EPYC).", "r²SCAN relaxations and elastic bands of a clean wall in our DFT code, with starts or steps proposed by the learned potential PET-MAD and a rough term for long-range fields (120 atoms): 5,648 s on 16 vCPUs (Intel Xeon).", "r²SCAN single points in our DFT code, with a search for lower electronic states (120 atoms): 693 s on 16 vCPUs (Intel Xeon).", "PBEsol relaxation of the unit cell in our DFT code, with starts or steps proposed by the learned potential PET-MAD, and its Berry phases (12 atoms): 51 s on 8 vCPUs (AMD EPYC).", "PBEsol relaxations and elastic bands of a clean wall in our DFT code, with starts or steps proposed by the learned potential PET-MAD and a rough term for long-range fields (120 atoms): 3,173 s on 16 vCPUs (AMD EPYC).", "PBEsol single points in our DFT code, with a search for lower electronic states (120 atoms): 248 s on 16 vCPUs (Intel Xeon)."]}